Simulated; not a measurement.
{"series": "Wet etching by HF, with 3 further water molecules: SiOH with three bridges to a siloxane cage", "what_changes": "the cage", "about": "These values are gathered from the members' own records, and the series may have further members that aren't given here. A pair of members is compared in the methods that have both. The methods disagree on it if two put it in opposite orders, each by more than any stated margin, and it's otherwise too close to tell if one is within that margin. Signs are counted likewise. A percentage is null where the mean size is within the margin. Agreement between methods doesn't show that they're right.", "quantities": [{"quantity": "the free-energy barrier at 25 °C, in kJ/mol, as the largest rise from the separate reactants, their complex or an intermediate", "methods_and_checks": ["Each cluster is a free molecule, whose name gives the bond that breaks after a dash, or as atoms 1 and 2 of its SMILES, and one step's rate isn't a film's etch rate. The functionals' values are def2-TZVPD single points by PySCF 2.15.1, in SMD water unless another continuum is named, on B3LYP-D4's structures, which a learned potential proposed, and with B3LYP-D4's vibrations. Any CCSD(T) is Psi4 1.11's DLPNO, with MP2's correction to the basis limit and ωB97M-V's solvation. The separate reactants are the cluster alone, and the etchant with its waters, each at 1 mol/L but for water, which is pure. Every method's barrier is along the path whose top is the lowest found by ωB97M-V, though it may start from a minimum beside that path, and every method's highest free energy is on that same path, which needn't be the lowest by the other methods. These calculations missed their check against measurements. ωB97M-V's barriers are 13 kJ/mol (17%) off on average for molecules in water, and order 49 of 53 clearly different pairs rightly, but its differences are about as far off as the measured ones are large. Against films' etch rates it's 27 kJ/mol (30%) off for Si, Ge and their compounds, and 44 (54%) too low for metals' oxides. It orders only 24 of 35 clear pairs of films rightly, and wrongly makes nitride faster than silica in dilute HF, and Ge slower than Si in H₂O₂."], "members": [{"member": "Si(OH)–O at a corner of the cage Si₄O₆, whose other corners bear H", "note": "Associative.", "ωB97M-V": 43.7, "PBE0-D3(BJ)": 44.6, "r²SCAN-D4": 38.5, "LC-ωPBE-D3(BJ)": 45.3, "ωB97M-V in C-PCM": 49.6}, {"member": "Si(OH)–O at a corner of the prism Si₆O₉, on the edge between its two triangles, whose other corners bear H", "note": "Associative.", "ωB97M-V": 60.2, "PBE0-D3(BJ)": 66.4, "r²SCAN-D4": 59.8, "LC-ωPBE-D3(BJ)": 65.2, "ωB97M-V in C-PCM": 63.9}, {"member": "Si(OH)–O at a bridgehead of the cage Si(OSiH₂O)₃SiH", "note": "Associative.", "ωB97M-V": 57.1, "PBE0-D3(BJ)": 61.9, "r²SCAN-D4": 54.3, "LC-ωPBE-D3(BJ)": 58.8, "ωB97M-V in C-PCM": 67.0}, {"member": "Si(OH)–O at a corner of the cube Si₈O₁₂, whose other corners bear H", "note": "Associative.", "ωB97M-V": 62.2, "PBE0-D3(BJ)": 64.3, "r²SCAN-D4": 54.8, "LC-ωPBE-D3(BJ)": 62.9, "ωB97M-V in C-PCM": 76.7}], "agreement": {"margin": 4.0, "all methods": {"on_each_member's_sign": {"agree": 4, "disagree": 0}, "on_each_pair's_order": {"agree": 3, "disagree": 1, "too_close_to_tell": 2}}, "PBE0-D3(BJ) against ωB97M-V": {"on_each_member's_sign": {"agree": 4, "disagree": 0}, "on_each_pair's_order": {"agree": 3, "disagree": 0, "too_close_to_tell": 3}, "mean_difference": 3.5, "mean_absolute_difference_as_percent_of_the_mean_size": 6.3, "mean_absolute_difference_in_changes_between_members_as_percent_of_their_mean_size": 31.7}, "r²SCAN-D4 against ωB97M-V": {"on_each_member's_sign": {"agree": 4, "disagree": 0}, "on_each_pair's_order": {"agree": 3, "disagree": 0, "too_close_to_tell": 3}, "mean_difference": -3.95, "mean_absolute_difference_as_percent_of_the_mean_size": 7.1, "mean_absolute_difference_in_changes_between_members_as_percent_of_their_mean_size": 39.9}, "LC-ωPBE-D3(BJ) against ωB97M-V": {"on_each_member's_sign": {"agree": 4, "disagree": 0}, "on_each_pair's_order": {"agree": 4, "disagree": 0, "too_close_to_tell": 2}, "mean_difference": 2.25, "mean_absolute_difference_as_percent_of_the_mean_size": 4.0, "mean_absolute_difference_in_changes_between_members_as_percent_of_their_mean_size": 22.2}, "ωB97M-V in C-PCM against ωB97M-V": {"on_each_member's_sign": {"agree": 4, "disagree": 0}, "on_each_pair's_order": {"agree": 4, "disagree": 0, "too_close_to_tell": 2}, "mean_difference": 8.5, "mean_absolute_difference_as_percent_of_the_mean_size": 15.2, "mean_absolute_difference_in_changes_between_members_as_percent_of_their_mean_size": 62.1}}}, {"quantity": "the path's highest free energy above the separate reactants at 25 °C, in kJ/mol", "methods_and_checks": ["Each cluster is a free molecule, whose name gives the bond that breaks after a dash, or as atoms 1 and 2 of its SMILES, and one step's rate isn't a film's etch rate. The functionals' values are def2-TZVPD single points by PySCF 2.15.1, in SMD water unless another continuum is named, on B3LYP-D4's structures, which a learned potential proposed, and with B3LYP-D4's vibrations. Any CCSD(T) is Psi4 1.11's DLPNO, with MP2's correction to the basis limit and ωB97M-V's solvation. The separate reactants are the cluster alone, and the etchant with its waters, each at 1 mol/L but for water, which is pure. Every method's barrier is along the path whose top is the lowest found by ωB97M-V, though it may start from a minimum beside that path, and every method's highest free energy is on that same path, which needn't be the lowest by the other methods. These calculations missed their check against measurements. ωB97M-V's barriers are 13 kJ/mol (17%) off on average for molecules in water, and order 49 of 53 clearly different pairs rightly, but its differences are about as far off as the measured ones are large. Against films' etch rates it's 27 kJ/mol (30%) off for Si, Ge and their compounds, and 44 (54%) too low for metals' oxides. It orders only 24 of 35 clear pairs of films rightly, and wrongly makes nitride faster than silica in dilute HF, and Ge slower than Si in H₂O₂."], "members": [{"member": "Si(OH)–O at a corner of the cage Si₄O₆, whose other corners bear H", "ωB97M-V": 43.7, "PBE0-D3(BJ)": 44.6, "r²SCAN-D4": 38.5, "LC-ωPBE-D3(BJ)": 45.3, "ωB97M-V in C-PCM": 49.6}, {"member": "Si(OH)–O at a corner of the prism Si₆O₉, on the edge between its two triangles, whose other corners bear H", "ωB97M-V": 60.2, "PBE0-D3(BJ)": 66.4, "r²SCAN-D4": 59.8, "LC-ωPBE-D3(BJ)": 65.2, "ωB97M-V in C-PCM": 63.9}, {"member": "Si(OH)–O at a bridgehead of the cage Si(OSiH₂O)₃SiH", "ωB97M-V": 57.1, "PBE0-D3(BJ)": 61.9, "r²SCAN-D4": 54.3, "LC-ωPBE-D3(BJ)": 58.8, "ωB97M-V in C-PCM": 67.0}, {"member": "Si(OH)–O at a corner of the cube Si₈O₁₂, whose other corners bear H", "ωB97M-V": 62.2, "PBE0-D3(BJ)": 64.3, "r²SCAN-D4": 54.8, "LC-ωPBE-D3(BJ)": 62.9, "ωB97M-V in C-PCM": 76.7}], "agreement": {"margin": 4.0, "all methods": {"on_each_member's_sign": {"agree": 4, "disagree": 0}, "on_each_pair's_order": {"agree": 3, "disagree": 1, "too_close_to_tell": 2}}, "PBE0-D3(BJ) against ωB97M-V": {"on_each_member's_sign": {"agree": 4, "disagree": 0}, "on_each_pair's_order": {"agree": 3, "disagree": 0, "too_close_to_tell": 3}, "mean_difference": 3.5, "mean_absolute_difference_as_percent_of_the_mean_size": 6.3, "mean_absolute_difference_in_changes_between_members_as_percent_of_their_mean_size": 31.7}, "r²SCAN-D4 against ωB97M-V": {"on_each_member's_sign": {"agree": 4, "disagree": 0}, "on_each_pair's_order": {"agree": 3, "disagree": 0, "too_close_to_tell": 3}, "mean_difference": -3.95, "mean_absolute_difference_as_percent_of_the_mean_size": 7.1, "mean_absolute_difference_in_changes_between_members_as_percent_of_their_mean_size": 39.9}, "LC-ωPBE-D3(BJ) against ωB97M-V": {"on_each_member's_sign": {"agree": 4, "disagree": 0}, "on_each_pair's_order": {"agree": 4, "disagree": 0, "too_close_to_tell": 2}, "mean_difference": 2.25, "mean_absolute_difference_as_percent_of_the_mean_size": 4.0, "mean_absolute_difference_in_changes_between_members_as_percent_of_their_mean_size": 22.2}, "ωB97M-V in C-PCM against ωB97M-V": {"on_each_member's_sign": {"agree": 4, "disagree": 0}, "on_each_pair's_order": {"agree": 4, "disagree": 0, "too_close_to_tell": 2}, "mean_difference": 8.5, "mean_absolute_difference_as_percent_of_the_mean_size": 15.2, "mean_absolute_difference_in_changes_between_members_as_percent_of_their_mean_size": 62.1}}}, {"quantity": "the free energy of the whole reaction with the neutral reagent, between separate molecules with no explicit water at 25 °C, in kJ/mol", "methods_and_checks": ["Each cluster is a free molecule, whose name gives the bond that breaks after a dash, or as atoms 1 and 2 of its SMILES, and one step's rate isn't a film's etch rate. The functionals' values are def2-TZVPD single points by PySCF 2.15.1, in SMD water unless another continuum is named, on B3LYP-D4's structures, which a learned potential proposed, and with B3LYP-D4's vibrations. Any CCSD(T) is Psi4 1.11's DLPNO, with MP2's correction to the basis limit and ωB97M-V's solvation. The separate reactants are the cluster alone, and the etchant with its waters, each at 1 mol/L but for water, which is pure.", "Against eight measured equilibria, ωB97M-V's net reactions are 28 kJ/mol (109%) too favourable for the four in which HF replaces a borate's OH, and 6 (47%) off on average for the rest.", "Against the NBS tables (Wagman et al., J. Phys. Chem. Ref. Data 11, Suppl. 2, 1982), ωB97M-V in SMD hydrates a lone HF 14 kJ/mol (43%) too weakly, and a water 4 kJ/mol (16%) too strongly, which by itself makes the side with HF too high."], "members": [{"member": "Si(OH)–O at a corner of the cage Si₄O₆, whose other corners bear H", "ωB97M-V": -76.9, "PBE0-D3(BJ)": -79.7, "r²SCAN-D4": -86.2, "LC-ωPBE-D3(BJ)": -74.6, "CCSD(T)": -81.4, "ωB97M-V in C-PCM": -75.8}, {"member": "Si(OH)–O at a corner of the prism Si₆O₉, on the edge between its two triangles, whose other corners bear H", "ωB97M-V": -13.9, "PBE0-D3(BJ)": -16.5, "r²SCAN-D4": -22.1, "LC-ωPBE-D3(BJ)": -8.9, "CCSD(T)": -15.7, "ωB97M-V in C-PCM": -11.0}, {"member": "Si(OH)–O at a bridgehead of the cage Si(OSiH₂O)₃SiH", "ωB97M-V": -12.5, "PBE0-D3(BJ)": -13.6, "r²SCAN-D4": -19.0, "LC-ωPBE-D3(BJ)": -9.3, "CCSD(T)": -11.2, "ωB97M-V in C-PCM": -10.5}, {"member": "Si(OH)–O at a corner of the cube Si₈O₁₂, whose other corners bear H", "ωB97M-V": -8.3, "PBE0-D3(BJ)": -9.8, "r²SCAN-D4": -15.9, "LC-ωPBE-D3(BJ)": -4.6, "ωB97M-V in C-PCM": -6.9}], "agreement": {"margin": 4.0, "all methods": {"on_each_member's_sign": {"agree": 4, "disagree": 0}, "on_each_pair's_order": {"agree": 4, "disagree": 0, "too_close_to_tell": 2}}, "PBE0-D3(BJ) against ωB97M-V": {"on_each_member's_sign": {"agree": 4, "disagree": 0}, "on_each_pair's_order": {"agree": 4, "disagree": 0, "too_close_to_tell": 2}, "mean_difference": -2.0, "mean_absolute_difference_as_percent_of_the_mean_size": 7.2, "mean_absolute_difference_in_changes_between_members_as_percent_of_their_mean_size": 3.0}, "r²SCAN-D4 against ωB97M-V": {"on_each_member's_sign": {"agree": 4, "disagree": 0}, "on_each_pair's_order": {"agree": 4, "disagree": 0, "too_close_to_tell": 2}, "mean_difference": -7.9, "mean_absolute_difference_as_percent_of_the_mean_size": 28.3, "mean_absolute_difference_in_changes_between_members_as_percent_of_their_mean_size": 4.3}, "LC-ωPBE-D3(BJ) against ωB97M-V": {"on_each_member's_sign": {"agree": 4, "disagree": 0}, "on_each_pair's_order": {"agree": 5, "disagree": 0, "too_close_to_tell": 1}, "mean_difference": 3.55, "mean_absolute_difference_as_percent_of_the_mean_size": 12.7, "mean_absolute_difference_in_changes_between_members_as_percent_of_their_mean_size": 4.2}, "ωB97M-V in C-PCM against ωB97M-V": {"on_each_member's_sign": {"agree": 4, "disagree": 0}, "on_each_pair's_order": {"agree": 4, "disagree": 0, "too_close_to_tell": 2}, "mean_difference": 1.85, "mean_absolute_difference_as_percent_of_the_mean_size": 6.6, "mean_absolute_difference_in_changes_between_members_as_percent_of_their_mean_size": 2.9}, "CCSD(T) against ωB97M-V": {"on_each_member's_sign": {"agree": 3, "disagree": 0}, "on_each_pair's_order": {"agree": 2, "disagree": 0, "too_close_to_tell": 1}, "mean_difference": -1.67, "mean_absolute_difference_as_percent_of_the_mean_size": 7.4, "mean_absolute_difference_in_changes_between_members_as_percent_of_their_mean_size": 9.0}}}]}